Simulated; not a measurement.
{"material": "amorphous Al₂O₃ on InP", "family": "amorphous insulators on silicon, germanium and other cubic channels", "design": {"channel": "InP", "host": "Al", "guest": null, "share": 0.4, "nitrogen": 0}, "what": "one periodic stack of amorphous Al₂O₃ and InP(001), with two interfaces", "formula": "Al68In48O114P40", "method": "A stack is periodic, with two abrupt interfaces on InP(001), and has no native oxide, interlayer, hydrogen or fixed charge. Both of the channel's faces end in In. The insulator has just enough extra anions to take the electrons of the faces' cut bonds. The insulator was melted and quenched between the faces by the learned potential PET-MAD, with every mass set to 25 u, under restraints that keep the channel whole, its back bonds free of anions, the anions apart and the film unpolarised. Then r²SCAN relaxed it for up to about eight steps at one k-point, with the channel's inner planes held, and lined up the two sides by the potentials at their atoms. The insulator's edges are medians over 6 cells of the glass alone, which PET-MAD quenched and r²SCAN relaxed. They are from PBE0 with 1/ε∞ of exact exchange, in one snapshot of PET-MAD's zero-point and 300 K vibrations. The channel's edges are HSE06's at r²SCAN's lattice, with the valence edge raised as spin–orbit coupling raises r²SCAN's. The code is our DFT code, but for the channel's lattice and spin–orbit shift and the glass's ε∞, which are VASP's.", "check_against_measurements": {"summary": "This method failed its check, against internal photoemission from one group on 12 channels and photoemission from seven groups on silicon. Between channels, a change in the insulator's conduction edge over the channel's valence edge was 0.68 eV off (root mean square), where 0.5 was allowed and predicting no change gives 0.70. A change of insulator was 0.69 eV off for electrons, against 0.64, and 0.87 for holes, against 0.92. Without silica, both were about twice as far off as predicting no change. Against internal photoemission, the conduction edges of insulators other than silica lay 0.5 eV too low on silicon, on average, and 0.5 eV too high on germanium. Barriers for holes were 0.7 eV too high on average, and Al₂O₃'s and HfO₂'s on silicon 0.9 to 2.3 eV too high. Nine of the alloy channels weren't compared, SiGe among them. The channel's gap, which the barrier for electrons subtracts, is unchecked, as are the density, the permittivity and the bonds.", "properties": {}}, "caveats": ["The potential feels no long-range field, and it sets where the ions near the interface end up, and so the interface's dipole. Melting eight pairs again in r²SCAN moved their mean barriers by up to 0.7 eV, and the standard errors leave that out.", "A stack has a gap if r²SCAN gives it over 0.3 eV at its one k-point. The others are averaged in, and the mean is unsound if they are the majority.", "By our own rule, a cell is partly crystallised if its cations' strongest Bragg peak is over half a perfect crystal's. Glassy ones have 0.15 to 0.4 of it, and some lie between.", "The hybrid's gaps of these glasses can miss those of real films by about 2 eV either way. Silica's is 9.9 eV against a measured 8.9 (Afanas'ev and Stesmans, 2000)."], "against_photoemission": "In this design's mean, the insulator's conduction edge over the channel's valence edge is 0.21 eV above one group's measured value, and the barrier for holes is 0.99 eV above what follows from that group's gap of the insulator.", "this_stack": {"electron_barrier_ev": 2.971, "hole_barrier_ev": 2.95, "r2scan_gap_at_one_k_point_ev": 1.772}, "mean_of_all_stacks": {"electron_barrier_ev": 2.929, "hole_barrier_ev": 2.992, "percent_with_a_gap": 100.0}, "partly_crystallised": false, "strongest_bragg_peak_of_the_cations": 0.129, "mean_atom_of_the_channel_faces": {"bonds_to_insulator_anions": 2.312, "bonds_to_insulator_cations": 0.438, "bonds_along_the_face": 0.0, "share_with_under_four_bonds": 0.0}, "largest_force_left_ev_angstrom": 0.059, "quench_ps": 13.8, "structure_from_learned_potential": {"lattice_angstrom": [[11.81, 0.0, 0.0], [0.0, 11.81, 0.0], [0.0, 0.0, 32.176]], "sites_fractional": [["In", 0.012, 0.0567, 0.4606], ["In", 0.2709, 0.2632, 0.4472], ["In", 0.0543, 0.5208, 0.4582], ["In", 0.2548, 0.7659, 0.4419], ["In", 0.5502, 0.9851, 0.4867], ["In", 0.7452, 0.2448, 0.4513], ["In", 0.504, 0.5205, 0.4619], ["In", 0.7462, 0.7266, 0.4648], ["P", 0.1362, 0.3846, 0.4066], ["P", 0.396, 0.112, 0.4179], ["P", 0.116, 0.9036, 0.4127], ["P", 0.3883, 0.634, 0.4057], ["P", 0.6237, 0.3883, 0.4161], ["P", 0.88, 0.1356, 0.4062], ["P", 0.6329, 0.8724, 0.4213], ["P", 0.8858, 0.6174, 0.4181], ["In", 0.0069, 0.2588, 0.3639], ["In", 0.2595, 0.0117, 0.3678], ["In", 0.0002, 0.7561, 0.3693], ["In", 0.2607, 0.5105, 0.3631], ["In", 0.4993, 0.2491, 0.3691], ["In", 0.7497, 0.9971, 0.3687], ["In", 0.5136, 0.7637, 0.3661], ["In", 0.7564, 0.5038, 0.3682], ["P", 0.125, 0.125, 0.3212], ["P", 0.375, 0.375, 0.3212], ["P", 0.125, 0.625, 0.3212], ["P", 0.375, 0.875, 0.3212], ["P", 0.625, 0.125, 0.3212], ["P", 0.875, 0.375, 0.3212], ["P", 0.625, 0.625, 0.3212], ["P", 0.875, 0.875, 0.3212], ["In", 0.0, 0.0, 0.2753], ["In", 0.25, 0.25, 0.2753], ["In", 0.0, 0.5, 0.2753], ["In", 0.25, 0.75, 0.2753], ["In", 0.5, 0.0, 0.2753], ["In", 0.75, 0.25, 0.2753], ["In", 0.5, 0.5, 0.2753], ["In", 0.75, 0.75, 0.2753], ["P", 0.125, 0.375, 0.2294], ["P", 0.375, 0.125, 0.2294], ["P", 0.125, 0.875, 0.2294], ["P", 0.375, 0.625, 0.2294], ["P", 0.625, 0.375, 0.2294], ["P", 0.875, 0.125, 0.2294], ["P", 0.625, 0.875, 0.2294], ["P", 0.875, 0.625, 0.2294], ["In", 0.0, 0.25, 0.1835], ["In", 0.25, 0.0, 0.1835], ["In", 0.0, 0.75, 0.1835], ["In", 0.25, 0.5, 0.1835], ["In", 0.5, 0.25, 0.1835], ["In", 0.75, 0.0, 0.1835], ["In", 0.5, 0.75, 0.1835], ["In", 0.75, 0.5, 0.1835], ["P", 0.125, 0.125, 0.1376], ["P", 0.375, 0.375, 0.1376], ["P", 0.125, 0.625, 0.1376], ["P", 0.375, 0.875, 0.1376], ["P", 0.625, 0.125, 0.1376], ["P", 0.875, 0.375, 0.1376], ["P", 0.625, 0.625, 0.1376], ["P", 0.875, 0.875, 0.1376], ["In", 0.0008, 0.9991, 0.0902], ["In", 0.2468, 0.251, 0.091], ["In", 0.0003, 0.4957, 0.0881], ["In", 0.2453, 0.7533, 0.0942], ["In", 0.4953, 0.0106, 0.0924], ["In", 0.7577, 0.2459, 0.0893], ["In", 0.4979, 0.5003, 0.0938], ["In", 0.7523, 0.7508, 0.0917], ["P", 0.1359, 0.3771, 0.0414], ["P", 0.3597, 0.1142, 0.0426], ["P", 0.1202, 0.8629, 0.0455], ["P", 0.3739, 0.6322, 0.0514], ["P", 0.618, 0.3716, 0.0471], ["P", 0.8893, 0.1257, 0.0397], ["P", 0.6463, 0.9037, 0.0512], ["P", 0.8647, 0.6205, 0.0424], ["In", 0.0402, 0.2273, 0.9936], ["In", 0.2433, 0.9707, 0.9934], ["In", 0.0018, 0.7332, 0.9953], ["In", 0.2564, 0.5257, 0.9966], ["In", 0.466, 0.266, 0.0057], ["In", 0.782, 0.98, 0.9932], ["In", 0.4983, 0.7829, 0.0208], ["In", 0.6899, 0.5376, 0.0045], ["O", 0.0219, 0.2656, 0.7866], ["Al", 0.8096, 0.3431, 0.8541], ["O", 0.1593, 0.1173, 0.9616], ["O", 0.4579, 0.7235, 0.8141], ["O", 0.3426, 0.5433, 0.7769], ["O", 0.9889, 0.3168, 0.7058], ["Al", 0.8797, 0.2579, 0.5535], ["O", 0.2241, 0.9973, 0.7174], ["O", 0.4878, 0.1556, 0.861], ["O", 0.8781, 0.6392, 0.8398], ["Al", 0.5807, 0.7189, 0.7818], ["O", 0.6207, 0.6974, 0.9871], ["O", 0.0938, 0.8075, 0.7277], ["Al", 0.1344, 0.6994, 0.5297], ["Al", 0.2497, 0.8413, 0.7061], ["Al", 0.0714, 0.5295, 0.6428], ["O", 0.3051, 0.5529, 0.8633], ["Al", 0.3357, 0.1984, 0.659], ["Al", 0.1981, 0.1384, 0.9082], ["Al", 0.242, 0.5775, 0.8155], ["O", 0.4335, 0.3957, 0.8895], ["O", 0.6923, 0.6408, 0.7945], ["Al", 0.4925, 0.4211, 0.9388], ["Al", 0.022, 0.6553, 0.8541], ["O", 0.145, 0.6635, 0.4766], ["Al", 0.1379, 0.3358, 0.7032], ["Al", 0.1488, 0.1817, 0.5341], ["O", 0.2284, 0.0147, 0.8789], ["Al", 0.3351, 0.6067, 0.5945], ["Al", 0.8816, 0.6691, 0.5572], ["O", 0.6269, 0.1414, 0.6274], ["Al", 0.9683, 0.7359, 0.7054], ["O", 0.3665, 0.103, 0.6174], ["Al", 0.8218, 0.5768, 0.885], ["Al", 0.4654, 0.8035, 0.8594], ["Al", 0.251, 0.2676, 0.793], ["O", 0.5532, 0.9237, 0.8479], ["Al", 0.3083, 0.9619, 0.5271], ["O", 0.994, 0.5889, 0.6887], ["O", 0.7482, 0.4537, 0.878], ["Al", 0.2681, 0.588, 0.6745], ["O", 0.8954, 0.791, 0.5867], ["Al", 0.6187, 0.2807, 0.6068], ["Al", 0.0496, 0.4672, 0.5582], ["O", 0.2814, 0.6888, 0.7126], ["O", 0.3328, 0.8229, 0.8872], ["O", 0.176, 0.4652, 0.6803], ["O", 0.8865, 0.673, 0.7466], ["Al", 0.8945, 0.332, 0.7603], ["Al", 0.0499, 0.4024, 0.8168], ["O", 0.029, 0.2079, 0.5664], ["O", 0.3921, 0.5568, 0.6437], ["O", 0.8773, 0.7991, 0.6712], ["Al", 0.1368, 0.0703, 0.6832], ["Al", 0.9691, 0.2362, 0.8954], ["Al", 0.6867, 0.3268, 0.698], ["O", 0.1856, 0.4663, 0.9174], ["O", 0.392, 0.4182, 0.9802], ["O", 0.6265, 0.63, 0.5008], ["Al", 0.6954, 0.9319, 0.8182], ["O", 0.6666, 0.1145, 0.4824], ["O", 0.3088, 0.8659, 0.6585], ["O", 0.8011, 0.9783, 0.8609], ["O", 0.0156, 0.783, 0.8181], ["Al", 0.3623, 0.4163, 0.7524], ["O", 0.7405, 0.9657, 0.6349], ["O", 0.5123, 0.9357, 0.6101], ["O", 0.8162, 0.8517, 0.8032], ["O", 0.5484, 0.9642, 0.6952], ["Al", 0.9027, 0.5308, 0.7288], ["Al", 0.0104, 0.0979, 0.6036], ["O", 0.5151, 0.7396, 0.9083], ["O", 0.417, 0.1798, 0.7008], ["Al", 0.8294, 0.4597, 0.5864], ["O", 0.1258, 0.4157, 0.6016], ["O", 0.2338, 0.7125, 0.7936], ["O", 0.8176, 0.13, 0.5744], ["Al", 0.5963, 0.0046, 0.6482], ["O", 0.1456, 0.4526, 0.5139], ["Al", 0.3858, 0.7725, 0.9353], ["O", 0.0291, 0.9175, 0.8796], ["O", 0.3898, 0.866, 0.9772], ["Al", 0.6241, 0.6636, 0.9331], ["O", 0.3235, 0.8432, 0.4949], ["Al", 0.4063, 0.1707, 0.5673], ["O", 0.3556, 0.3321, 0.6351], ["Al", 0.9936, 0.1274, 0.7695], ["O", 0.3272, 0.4743, 0.5665], ["O", 0.7938, 0.4169, 0.7221], ["Al", 0.2293, 0.6104, 0.9047], ["Al", 0.1829, 0.8668, 0.8898], ["O", 0.2666, 0.6887, 0.5545], ["Al", 0.0428, 0.4771, 0.9349], ["O", 0.9219, 0.8787, 0.9686], ["O", 0.9619, 0.3586, 0.8586], ["O", 0.0209, 0.0948, 0.7167], ["O", 0.8449, 0.2144, 0.5036], ["Al", 0.9352, 0.8776, 0.5401], ["Al", 0.7978, 0.0758, 0.903], ["O", 0.819, 0.2152, 0.8832], ["O", 0.7828, 0.309, 0.8017], ["O", 0.1902, 0.2122, 0.6752], ["O", 0.4754, 0.6529, 0.5713], ["Al", 0.1255, 0.8079, 0.7836], ["Al", 0.6235, 0.655, 0.5576], ["O", 0.9426, 0.5206, 0.6125], ["O", 0.2942, 0.2482, 0.9025], ["O", 0.4341, 0.0665, 0.7786], ["Al", 0.9274, 0.91, 0.8361], ["O", 0.68, 0.9713, 0.5394], ["O", 0.1257, 0.1924, 0.4806], ["Al", 0.779, 0.1163, 0.6285], ["O", 0.0842, 0.5784, 0.9757], ["Al", 0.3994, 0.73, 0.5276], ["Al", 0.3651, 0.9481, 0.6211], ["Al", 0.2815, 0.3992, 0.8799], ["Al", 0.4559, 0.4277, 0.6593], ["O", 0.2122, 0.1276, 0.7939], ["O", 0.7069, 0.04, 0.9425], ["O", 0.1909, 0.6248, 0.6289], ["Al", 0.2634, 0.3646, 0.5933], ["O", 0.2874, 0.9044, 0.5776], ["O", 0.0019, 0.3286, 0.9408], ["O", 0.523, 0.2692, 0.9443], ["O", 0.9197, 0.4018, 0.546], ["O", 0.0846, 0.8336, 0.539], ["Al", 0.8233, 0.7027, 0.7952], ["O", 0.1467, 0.8914, 0.9445], ["Al", 0.7191, 0.1926, 0.7774], ["O", 0.0189, 0.6118, 0.5457], ["O", 0.611, 0.8682, 0.7746], ["Al", 0.9118, 0.19, 0.694], ["O", 0.3585, 0.8679, 0.7491], ["O", 0.9894, 0.9749, 0.5781], ["Al", 0.0087, 0.9561, 0.9332], ["O", 0.2212, 0.3506, 0.748], ["O", 0.9392, 0.0899, 0.928], ["O", 0.9597, 0.4613, 0.773], ["O", 0.1327, 0.0319, 0.6285], ["O", 0.1791, 0.0365, 0.5354], ["Al", 0.2972, 0.4839, 0.5127], ["O", 0.2055, 0.3607, 0.8321], ["O", 0.9262, 0.1245, 0.6449], ["O", 0.7548, 0.3334, 0.5898], ["O", 0.5135, 0.8334, 0.5288], ["Al", 0.776, 0.0762, 0.5211], ["O", 0.5114, 0.2702, 0.5713], ["O", 0.8602, 0.7573, 0.5127], ["Al", 0.5092, 0.8723, 0.7332], ["Al", 0.1337, 0.0497, 0.8353], ["O", 0.1377, 0.7155, 0.8853], ["O", 0.6588, 0.0796, 0.8037], ["O", 0.8958, 0.9878, 0.5037], ["O", 0.3123, 0.6485, 0.9474], ["O", 0.4169, 0.0636, 0.5276], ["O", 0.3808, 0.6037, 0.497], ["O", 0.3637, 0.3893, 0.4785], ["O", 0.757, 0.6769, 0.9152], ["O", 0.9953, 0.0285, 0.8089], ["O", 0.6756, 0.7704, 0.5919], ["O", 0.7737, 0.2239, 0.6741], ["O", 0.2688, 0.2444, 0.5592], ["O", 0.4474, 0.4325, 0.7114], ["O", 0.7596, 0.5793, 0.5669], ["Al", 0.8025, 0.8284, 0.6269], ["Al", 0.2899, 0.003, 0.7686], ["Al", 0.4452, 0.2443, 0.8978], ["O", 0.5011, 0.7164, 0.7353], ["O", 0.0981, 0.5472, 0.8264], ["Al", 0.3631, 0.6991, 0.762], ["Al", 0.5986, 0.8839, 0.57], ["O", 0.8512, 0.1739, 0.749], ["O", 0.6181, 0.2443, 0.7408], ["O", 0.1944, 0.9289, 0.8039], ["O", 0.3999, 0.2925, 0.7818], ["Al", 0.5172, 0.0574, 0.8254], ["O", 0.6, 0.5167, 0.9461], ["Al", 0.4733, 0.1938, 0.7485], ["O", 0.5966, 0.3702, 0.653], ["O", 0.9682, 0.567, 0.9022], ["O", 0.0875, 0.1677, 0.8725], ["Al", 0.1367, 0.9371, 0.5774]]}, "structure_after_r2scan": {"lattice_angstrom": [[11.81, 0.0, 0.0], [0.0, 11.81, 0.0], [0.0, 0.0, 32.176]], "sites_fractional": [["In", 0.0055, 0.0495, 0.4619], ["In", 0.2652, 0.2566, 0.4482], ["In", 0.0475, 0.5134, 0.459], ["In", 0.2494, 0.7584, 0.4422], ["In", 0.5432, 0.9761, 0.4875], ["In", 0.7375, 0.2367, 0.4526], ["In", 0.4968, 0.5153, 0.4615], ["In", 0.739, 0.7183, 0.465], ["P", 0.1321, 0.3794, 0.4071], ["P", 0.3926, 0.1077, 0.4186], ["P", 0.1127, 0.8994, 0.4135], ["P", 0.3852, 0.6304, 0.4054], ["P", 0.6201, 0.3833, 0.4167], ["P", 0.8759, 0.1318, 0.4071], ["P", 0.6293, 0.8679, 0.4219], ["P", 0.8815, 0.6126, 0.4183], ["In", 0.0028, 0.2544, 0.3642], ["In", 0.2563, 0.0083, 0.3682], ["In", 0.9974, 0.7527, 0.3698], ["In", 0.2565, 0.5059, 0.3636], ["In", 0.4963, 0.2456, 0.3696], ["In", 0.7468, 0.9934, 0.3692], ["In", 0.5111, 0.7613, 0.3663], ["In", 0.7528, 0.4996, 0.3684], ["P", 0.125, 0.125, 0.3212], ["P", 0.375, 0.375, 0.3212], ["P", 0.125, 0.625, 0.3212], ["P", 0.375, 0.875, 0.3212], ["P", 0.625, 0.125, 0.3212], ["P", 0.875, 0.375, 0.3212], ["P", 0.625, 0.625, 0.3212], ["P", 0.875, 0.875, 0.3212], ["In", 0.0, 0.0, 0.2753], ["In", 0.25, 0.25, 0.2753], ["In", 0.0, 0.5, 0.2753], ["In", 0.25, 0.75, 0.2753], ["In", 0.5, 0.0, 0.2753], ["In", 0.75, 0.25, 0.2753], ["In", 0.5, 0.5, 0.2753], ["In", 0.75, 0.75, 0.2753], ["P", 0.125, 0.375, 0.2294], ["P", 0.375, 0.125, 0.2294], ["P", 0.125, 0.875, 0.2294], ["P", 0.375, 0.625, 0.2294], ["P", 0.625, 0.375, 0.2294], ["P", 0.875, 0.125, 0.2294], ["P", 0.625, 0.875, 0.2294], ["P", 0.875, 0.625, 0.2294], ["In", 0.0, 0.25, 0.1835], ["In", 0.25, 0.0, 0.1835], ["In", 0.0, 0.75, 0.1835], ["In", 0.25, 0.5, 0.1835], ["In", 0.5, 0.25, 0.1835], ["In", 0.75, 0.0, 0.1835], ["In", 0.5, 0.75, 0.1835], ["In", 0.75, 0.5, 0.1835], ["P", 0.125, 0.125, 0.1376], ["P", 0.375, 0.375, 0.1376], ["P", 0.125, 0.625, 0.1376], ["P", 0.375, 0.875, 0.1376], ["P", 0.625, 0.125, 0.1376], ["P", 0.875, 0.375, 0.1376], ["P", 0.625, 0.625, 0.1376], ["P", 0.875, 0.875, 0.1376], ["In", 0.0007, 0.9981, 0.0901], ["In", 0.2481, 0.2493, 0.0909], ["In", 0.0002, 0.4949, 0.0883], ["In", 0.2463, 0.7521, 0.0941], ["In", 0.4948, 0.0104, 0.0926], ["In", 0.7585, 0.2445, 0.0894], ["In", 0.4985, 0.4991, 0.0934], ["In", 0.7522, 0.7497, 0.0917], ["P", 0.1349, 0.3747, 0.0417], ["P", 0.3569, 0.1091, 0.0423], ["P", 0.1167, 0.858, 0.0455], ["P", 0.3734, 0.6301, 0.0506], ["P", 0.6169, 0.3674, 0.0467], ["P", 0.8872, 0.1224, 0.0392], ["P", 0.6452, 0.9028, 0.0514], ["P", 0.8618, 0.6161, 0.0423], ["In", 0.0411, 0.2222, 0.9943], ["In", 0.238, 0.9646, 0.9929], ["In", 0.9993, 0.7266, 0.9955], ["In", 0.2536, 0.5217, 0.9969], ["In", 0.4625, 0.2628, 0.0059], ["In", 0.7788, 0.975, 0.993], ["In", 0.4971, 0.7824, 0.0204], ["In", 0.6867, 0.5338, 0.0041], ["O", 0.0152, 0.2546, 0.7871], ["Al", 0.8034, 0.3335, 0.8547], ["O", 0.1591, 0.1133, 0.9616], ["O", 0.4511, 0.7125, 0.8147], ["O", 0.3356, 0.532, 0.7773], ["O", 0.9822, 0.305, 0.7058], ["Al", 0.8727, 0.2471, 0.5543], ["O", 0.2171, 0.9857, 0.7179], ["O", 0.486, 0.1482, 0.8612], ["O", 0.8713, 0.6271, 0.84], ["Al", 0.5735, 0.7063, 0.7825], ["O", 0.6187, 0.6943, 0.9872], ["O", 0.0871, 0.7955, 0.7279], ["Al", 0.1272, 0.6898, 0.5297], ["Al", 0.2432, 0.8299, 0.7063], ["Al", 0.0648, 0.5181, 0.6431], ["O", 0.2983, 0.5441, 0.8632], ["Al", 0.3286, 0.1871, 0.6597], ["Al", 0.1935, 0.1306, 0.9077], ["Al", 0.2344, 0.567, 0.8155], ["O", 0.4289, 0.3886, 0.889], ["O", 0.6857, 0.6282, 0.7942], ["Al", 0.4882, 0.4156, 0.9382], ["Al", 0.0149, 0.6451, 0.8544], ["O", 0.1388, 0.656, 0.4764], ["Al", 0.1309, 0.3242, 0.7036], ["Al", 0.1415, 0.1727, 0.5349], ["O", 0.2223, 0.0057, 0.8789], ["Al", 0.3286, 0.5964, 0.5949], ["Al", 0.8736, 0.6587, 0.5573], ["O", 0.6192, 0.1294, 0.6282], ["Al", 0.9612, 0.7238, 0.7057], ["O", 0.3582, 0.0922, 0.6178], ["Al", 0.8157, 0.5666, 0.8855], ["Al", 0.4586, 0.7938, 0.8597], ["Al", 0.2432, 0.2562, 0.7934], ["O", 0.5461, 0.9138, 0.8482], ["Al", 0.2996, 0.9531, 0.5274], ["O", 0.9864, 0.5768, 0.6886], ["O", 0.7422, 0.4435, 0.879], ["Al", 0.2612, 0.576, 0.6748], ["O", 0.8877, 0.7799, 0.5871], ["Al", 0.6117, 0.2688, 0.6078], ["Al", 0.0415, 0.458, 0.5588], ["O", 0.2753, 0.6776, 0.7125], ["O", 0.3259, 0.8139, 0.8871], ["O", 0.169, 0.4534, 0.6804], ["O", 0.8804, 0.6609, 0.747], ["Al", 0.888, 0.3208, 0.7608], ["Al", 0.0434, 0.3918, 0.8171], ["O", 0.0214, 0.1967, 0.5672], ["O", 0.3853, 0.5452, 0.644], ["O", 0.8691, 0.7857, 0.6715], ["Al", 0.1295, 0.0584, 0.6838], ["Al", 0.9631, 0.2269, 0.896], ["Al", 0.6793, 0.3158, 0.6988], ["O", 0.1809, 0.4575, 0.9175], ["O", 0.388, 0.4137, 0.9798], ["O", 0.6195, 0.6222, 0.5009], ["Al", 0.6884, 0.9207, 0.8183], ["O", 0.6595, 0.1056, 0.4832], ["O", 0.3004, 0.8546, 0.6585], ["O", 0.7948, 0.968, 0.8608], ["O", 0.0082, 0.7722, 0.8183], ["Al", 0.3553, 0.4047, 0.753], ["O", 0.7325, 0.9538, 0.6355], ["O", 0.5043, 0.9251, 0.6106], ["O", 0.8088, 0.8393, 0.8036], ["O", 0.5407, 0.9512, 0.6959], ["Al", 0.8963, 0.5189, 0.7291], ["Al", 0.0024, 0.0864, 0.6043], ["O", 0.5088, 0.7326, 0.9086], ["O", 0.4108, 0.168, 0.7012], ["Al", 0.822, 0.4487, 0.5869], ["O", 0.1192, 0.4052, 0.6017], ["O", 0.226, 0.7012, 0.7933], ["O", 0.8096, 0.1195, 0.5751], ["Al", 0.5884, 0.9926, 0.649], ["O", 0.1396, 0.4457, 0.5146], ["Al", 0.3797, 0.7659, 0.9354], ["O", 0.0231, 0.9086, 0.8791], ["O", 0.3847, 0.8604, 0.9769], ["Al", 0.6196, 0.6596, 0.9334], ["O", 0.3161, 0.8343, 0.4955], ["Al", 0.3992, 0.1604, 0.5679], ["O", 0.3481, 0.3207, 0.6356], ["Al", 0.9866, 0.1169, 0.7697], ["O", 0.3215, 0.4639, 0.5669], ["O", 0.7872, 0.4058, 0.7226], ["Al", 0.2233, 0.6022, 0.9045], ["Al", 0.1764, 0.8578, 0.8897], ["O", 0.2587, 0.6773, 0.5548], ["Al", 0.0385, 0.4684, 0.9354], ["O", 0.9163, 0.8705, 0.9689], ["O", 0.9554, 0.3488, 0.8589], ["O", 0.0131, 0.0829, 0.717], ["O", 0.8389, 0.2033, 0.5044], ["Al", 0.9269, 0.8673, 0.5402], ["Al", 0.7916, 0.0662, 0.9027], ["O", 0.8131, 0.2055, 0.8836], ["O", 0.7761, 0.2985, 0.8023], ["O", 0.1835, 0.2001, 0.676], ["O", 0.4684, 0.643, 0.5716], ["Al", 0.1178, 0.7969, 0.7838], ["Al", 0.6164, 0.6454, 0.5576], ["O", 0.9372, 0.5102, 0.6118], ["O", 0.2903, 0.2398, 0.9013], ["O", 0.4265, 0.0553, 0.7794], ["Al", 0.9204, 0.8991, 0.836], ["O", 0.6731, 0.961, 0.54], ["O", 0.1199, 0.1854, 0.4813], ["Al", 0.7712, 0.1046, 0.6293], ["O", 0.0794, 0.5705, 0.976], ["Al", 0.3917, 0.7212, 0.5283], ["Al", 0.3568, 0.9371, 0.6213], ["Al", 0.2766, 0.3908, 0.8796], ["Al", 0.4486, 0.4161, 0.6598], ["O", 0.2047, 0.1161, 0.7942], ["O", 0.7009, 0.0307, 0.9423], ["O", 0.1837, 0.6137, 0.6293], ["Al", 0.2569, 0.3546, 0.5937], ["O", 0.2792, 0.8946, 0.5776], ["O", 0.9972, 0.3202, 0.9411], ["O", 0.5184, 0.2641, 0.9443], ["O", 0.9124, 0.3909, 0.5464], ["O", 0.0768, 0.8236, 0.5389], ["Al", 0.8163, 0.6906, 0.7954], ["O", 0.14, 0.8846, 0.9443], ["Al", 0.7126, 0.1822, 0.778], ["O", 0.0106, 0.6021, 0.5448], ["O", 0.6044, 0.8556, 0.775], ["Al", 0.9042, 0.1785, 0.6944], ["O", 0.3511, 0.8562, 0.7495], ["O", 0.981, 0.9644, 0.5782], ["Al", 0.0009, 0.9456, 0.9326], ["O", 0.2141, 0.339, 0.7484], ["O", 0.9329, 0.0799, 0.9281], ["O", 0.9542, 0.4501, 0.773], ["O", 0.1243, 0.0197, 0.6292], ["O", 0.17, 0.027, 0.5355], ["Al", 0.2912, 0.4763, 0.5133], ["O", 0.1991, 0.351, 0.8322], ["O", 0.918, 0.1124, 0.6456], ["O", 0.7477, 0.3224, 0.5907], ["O", 0.5063, 0.8241, 0.5291], ["Al", 0.7692, 0.0661, 0.5218], ["O", 0.5052, 0.2586, 0.5719], ["O", 0.8517, 0.7476, 0.5132], ["Al", 0.5022, 0.8597, 0.734], ["Al", 0.1261, 0.0387, 0.8357], ["O", 0.1306, 0.7066, 0.8853], ["O", 0.6522, 0.068, 0.8037], ["O", 0.8879, 0.977, 0.5036], ["O", 0.3047, 0.6426, 0.9472], ["O", 0.409, 0.054, 0.5281], ["O", 0.3737, 0.5963, 0.4971], ["O", 0.358, 0.3834, 0.4785], ["O", 0.7521, 0.6698, 0.9147], ["O", 0.9885, 0.0175, 0.8088], ["O", 0.6677, 0.7598, 0.5922], ["O", 0.7657, 0.212, 0.675], ["O", 0.2624, 0.2343, 0.5596], ["O", 0.4389, 0.4208, 0.7118], ["O", 0.7518, 0.5683, 0.567], ["Al", 0.7948, 0.8169, 0.6273], ["Al", 0.2825, 0.9916, 0.7691], ["Al", 0.4418, 0.2377, 0.8977], ["O", 0.4941, 0.7043, 0.7361], ["O", 0.0909, 0.5368, 0.8267], ["Al", 0.3558, 0.6873, 0.7621], ["Al", 0.5912, 0.874, 0.5706], ["O", 0.8442, 0.164, 0.7495], ["O", 0.6112, 0.2333, 0.7415], ["O", 0.1877, 0.9172, 0.8045], ["O", 0.3923, 0.2805, 0.7821], ["Al", 0.5111, 0.0478, 0.826], ["O", 0.5938, 0.5132, 0.9463], ["Al", 0.4664, 0.1822, 0.749], ["O", 0.5893, 0.3585, 0.6538], ["O", 0.9618, 0.5577, 0.903], ["O", 0.0809, 0.1581, 0.8727], ["Al", 0.1282, 0.9262, 0.5777]]}, "definitions": "The barrier for holes is the channel's valence edge less the insulator's, and that for electrons is the insulator's conduction edge less the channel's. By our own rule, the glass's valence edge passes over one filled level for every 20 anions, which in oxides usually puts it 0.2 to 0.7 eV under the highest, and with nitrogen can put it further. Its conduction edge passes over up to as many empty levels that are spread over fewer than ten atoms.", "run_times": ["r²SCAN and HSE06 on the channel's crystal in our DFT code (8 atoms): 28 s on 16 vCPUs (AMD EPYC).", "melt, quench and vibrations of the glass with PET-MAD, 6 runs (125 atoms): 1,840 to 2,189 s each on 4 vCPUs (Intel Xeon).", "r²SCAN relaxation of the glass in our DFT code, 6 runs (125 atoms): 111 to 282 s each on 16 vCPUs (AMD EPYC, Intel Xeon).", "levels of the glass in our DFT code, once with HSE06 and twice with dielectric-dependent PBE0, 6 runs (125 atoms): 141 to 354 s each on 16 vCPUs (AMD EPYC, Intel Xeon).", "melt and quench of the insulator on the channel with PET-MAD, 10 runs (270 atoms): 1,100 to 2,019 s each on 16 vCPUs (AMD EPYC, Intel Xeon).", "r²SCAN relaxation of the stack in our DFT code, 10 runs (270 atoms): 130 to 333 s each on 16 vCPUs (AMD EPYC, Intel Xeon)."]}